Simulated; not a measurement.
{"formula": "NaTlAu2Te2", "space_group": "P-3m1", "property": "relaxed structure and formation energy", "method": {"name": "r²SCAN+rVV10", "program": "our DFT code"}, "notes": ["A learned potential took the relaxation's first steps, and DFT finished it. No distortion of lower symmetry was looked for, except any that an order of spins or orbitals brings, so the crystal may be unstable against one.", "The values with spin–orbit coupling rest on a further run, with no atom moved. All the others leave it out. In our tests on six compounds, our DFT code and VASP differed by 0.01 eV per atom on average in the coupling's effect on the formation energy.", "The hull is built from a list of measured and predicted phases of these elements, in the same method. Most of those were relaxed by a learned potential and then loosely by DFT, which in a few left the potential's cell as it was.", "In our tests the cohesive energies of 22 transition metals missed by 0.4 eV per atom on average, and a compound carries its elements' errors in proportion.", "Without spin–orbit coupling, which lowers free atoms of Tl, Pb, Bi and Po, the cohesive energy is too high.", "The formation energy is relative to bcc Na, hcp Tl, fcc Au and trigonal Te.", "Our list of phases has no other structure of this formula, so none was compared."], "caution": "Some of these results are doubtful; see the notes after them.", "structure": {"cell": {"a": 4.666, "c": 8.741}, "sites": [["Na", "1a", 0, 0, 0], ["Tl", "1b", 0, 0, 0.5], ["Au", "2d", "1/3", "2/3", 0.2261], ["Te", "2d", "1/3", "2/3", 0.764]], "relaxed_in": "r²SCAN+rVV10", "before_relaxation": {"source": "a calculated one from the Open Quantum Materials Database", "space_group": "P-3m1", "cell": {"a": 4.716, "c": 9.041}, "sites": [["Na", "1a", 0, 0, 0], ["Tl", "1b", 0, 0, 0.5], ["Au", "2d", "1/3", "2/3", 0.2324], ["Te", "2d", "1/3", "2/3", 0.7649]]}}, "values": {"formation_energy_eV_per_atom": -0.378, "energy_above_hull_meV_per_atom": 23, "cohesive_energy_eV_per_atom": 3.06, "band_gap_eV": 0.0, "states_at_fermi_level_per_eV_per_atom": 0.03, "unenhanced_sommerfeld_coefficient_mJ_per_K2_per_mol_of_atoms": 0.08, "density_g_per_cm3": 8.83, "volume_Å3_per_atom": 27.47, "magnetic_order": "none", "formation_energy_with_spin_orbit_eV_per_atom": -0.342, "band_gap_with_spin_orbit_eV": 0.0, "states_at_fermi_level_with_spin_orbit_per_eV_per_atom": 0.03, "dimensions_of_bonding": 3, "is_polar": false, "nearest_neighbours_Å": {"Au–Te": 2.7, "Na–Au": 3.34, "Tl–Te": 3.55}, "neighbours": {"Na": "6 Au at 3.34 Å and 6 Te at 3.39 Å [NaTe₆ octahedron, angles 87 to 93°]", "Tl": "6 Te at 3.55 Å and 6 Au at 3.60 Å [TlTe₆ octahedron, angles 82 to 98°]", "Au": "3 Te at 2.70 Å, 3 Na at 3.34 Å and 3 Tl at 3.60 Å [AuTe₃ trigonal plane]", "Te": "3 Au at 2.70 Å, 3 Na at 3.39 Å and 3 Tl at 3.55 Å"}, "lowest_mixture_of_other_formulas": [{"formula": "Tl2Au4Te3", "space_group": "Pmmn", "share_of_atoms": 0.611, "formation_energy_eV_per_atom": -0.164, "structure_is_by_analogy": true}, {"formula": "Na3AuTe2", "space_group": "R-3c", "share_of_atoms": 0.333, "formation_energy_eV_per_atom": -0.85, "structure_is_by_analogy": true}, {"formula": "Tl5Te3", "space_group": "I4/mcm", "share_of_atoms": 0.049, "formation_energy_eV_per_atom": -0.338, "structure_is_from": "the Materials Project"}, {"formula": "Au", "share_of_atoms": 0.006}], "energy_above_that_mixture_meV_per_atom": 23}, "notes_on_the_results": {"notes": ["The states at the Fermi level are averaged over about 0.1 eV. Its bands overlap so little that this average may be what gives it most of them, so they and the Sommerfeld coefficient are only rough.", "Through its 6 Te, Na shares faces with 2 Tl, edges with 6 Na and 6 Au, and corners with 12 Tl and 6 Au. Through its 6 Te, Tl shares faces with 2 Na, edges with 6 Tl and 6 Au, and corners with 12 Na and 6 Au. Through its 3 Te, Au shares edges with 3 Na and 3 Tl, and corners with 3 Na, 3 Tl and 6 Au (Au–Te–Au 120°).", "No lower state came from starting with parallel spins.", "It has no gap, as the valence and conduction bands overlap, by at least 0.03 eV.", "With spin–orbit coupling it has no gap, as the valence and conduction bands touch. Without it there is none, as they overlap by at least 0.03 eV.", "Its bands, in r²SCAN+rVV10, touch or overlap only slightly, and that functional can close a real gap."], "on_the_method": {"known_error": "On compounds with a large volume per atom in our tests, it missed measured formation enthalpies by 0.06 eV per atom and volumes by 1.7% on average. Its competing phases and elements may have used any of our builds. Put on one zero, their energies agreed within 0.13 meV per atom in nine of ten, but about one magnetic run in fifty ended in another state."}}, "run_times": {"relaxation_and_ground_state": ["The learned potential PET-MAD, first guess at the structure, which DFT may not use (6 atoms): 13 s on 4 vCPUs (AMD EPYC).", "Our DFT code, r²SCAN+rVV10 single point, 4 runs (6 atoms): from 11 s (243 k-points, light settings) to 14 s (243 k-points, spin-polarised, light settings) on 4 vCPUs (Intel Xeon), summing to 52 s.", "Our DFT code, r²SCAN+rVV10 relaxation, 2 runs (6 atoms): 8 s (243 k-points, 7 steps) and 21 s (648 k-points, 4 steps) on 16 vCPUs (Intel Xeon).", "Our DFT code, r²SCAN+rVV10 single point with band energies, 2 runs (6 atoms, 375 k-points): 10 s (bands at 161 k-points) and 13 s (bands at 574 k-points) on 16 vCPUs (Intel Xeon).", "Our DFT code, r²SCAN+rVV10 single point with band energies (6 atoms, 375 k-points, bands at 9 k-points): 22 s on 4 vCPUs (Intel Xeon).", "Our DFT code, r²SCAN+rVV10 single point with density of states (6 atoms, 196 k-points, 1,568-point k-mesh for the density of states): 8 s on 16 vCPUs (Intel Xeon).", "Our DFT code, r²SCAN+rVV10+SOC single point with density of states (6 atoms, 196 k-points, 1,568-point k-mesh for the density of states): 82 s on 16 vCPUs (Intel Xeon).", "Our DFT code, r²SCAN+rVV10+SOC single point with band energies, 2 runs (6 atoms, 196 k-points): 9 s (bands at 10 k-points) and 34 s (with a search for the band edges over many further k-points) on 16 vCPUs (Intel Xeon).", "Together these used 55 vCPU-minutes."]}}